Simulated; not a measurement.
{"formula": "Ba5Ru2O10", "space_group": "C222_1", "property": "shifts of the vibrations at Γ with pressure", "method": {"name": "harmonic modes at Γ, from force constants by displacements in r²SCAN, in cells with 2% less and more volume, with the shape and atoms relaxed, in the same magnetic order", "program": "The DFT code, with our own scripts for the modes and their slopes", "known_error": "We haven't tested a magnet's slopes against measurement, but in 14 insulators without moments, half of 62 measured slopes, all under 10 cm⁻¹ per GPa, were met within 0.4."}, "notes": ["A Grüneisen parameter is −d ln ν/d ln V, and a slope is that times the frequency over the bulk modulus, both at zero pressure and 0 K.", "Under 50 cm⁻¹ neither a Grüneisen parameter nor a slope counts as a value, since a small error in the forces can change them much.", "In our tests, two codes' Grüneisen parameters differed by up to 0.15 for lines above 170 cm⁻¹, and mostly by up to 0.4 for those from 90 to 150, and none under 90 was compared. For a line near 90 cm⁻¹ that pressure softens fast, they were −5.9 and −4.4.", "Polar modes are taken at their transverse frequencies.", "The magnetic order lowers the symmetry, and so splits some lines. Their means are given.", "The remaining notes are on the crystal's structure and ground state.", "r²SCAN can choose the wrong magnetic order, or give one to a crystal that really has none."], "caution": "Some of these results are doubtful; see the notes after them.", "values": {"highest_mode_slope_cm-1_per_GPa": 5.5, "highest_mode_gruneisen_parameter": 0.61, "least_gruneisen_parameter_of_modes_from_50_cm-1": -0.2, "modes": [{"frequency_cm-1": 40, "symmetry": "B1", "allowed_in": "Raman and infrared", "gruneisen_parameter": null, "slope_cm-1_per_GPa": null, "kinetic_energy_and_motion": "Ba 63%, O 23%"}, {"frequency_cm-1": 42, "symmetry": "A", "allowed_in": "Raman", "gruneisen_parameter": null, "slope_cm-1_per_GPa": null, "kinetic_energy_and_motion": "Ba 66%, O 19%, Ru 16%"}, {"frequency_cm-1": 48, "symmetry": "B1", "allowed_in": "Raman and infrared", "gruneisen_parameter": null, "slope_cm-1_per_GPa": null, "kinetic_energy_and_motion": "Ba 70%, Ru 16%"}, {"frequency_cm-1": 50, "symmetry": "A", "allowed_in": "Raman", "gruneisen_parameter": null, "slope_cm-1_per_GPa": null, "kinetic_energy_and_motion": "Ba 74%"}, {"frequency_cm-1": 65, "symmetry": "B3", "allowed_in": "Raman and infrared", "gruneisen_parameter": 3.1, "slope_cm-1_per_GPa": 2.5, "kinetic_energy_and_motion": "Ba 98%"}, {"frequency_cm-1": 69, "symmetry": "B3", "allowed_in": "Raman and infrared", "gruneisen_parameter": 8.3, "slope_cm-1_per_GPa": 7.1, "kinetic_energy_and_motion": "O 95%; turns Ru₂O₉ groups"}, {"frequency_cm-1": 69, "symmetry": "B2", "allowed_in": "Raman and infrared", "gruneisen_parameter": 1.5, "slope_cm-1_per_GPa": 1.3, "kinetic_energy_and_motion": "Ba 91%"}, {"frequency_cm-1": 74, "symmetry": "B1", "allowed_in": "Raman and infrared", "gruneisen_parameter": 6.5, "slope_cm-1_per_GPa": 5.9, "kinetic_energy_and_motion": "O 82%, Ba 18%; turns Ru₂O₉ groups"}, {"frequency_cm-1": 76, "symmetry": "B1", "allowed_in": "Raman and infrared", "gruneisen_parameter": 2.9, "slope_cm-1_per_GPa": 2.7, "kinetic_energy_and_motion": "Ba 88%"}, {"frequency_cm-1": 76, "symmetry": "B3", "allowed_in": "Raman and infrared", "gruneisen_parameter": 3.0, "slope_cm-1_per_GPa": 2.7, "kinetic_energy_and_motion": "Ba 96%"}, {"frequency_cm-1": 82, "symmetry": "B1", "allowed_in": "Raman and infrared", "gruneisen_parameter": 0.7, "slope_cm-1_per_GPa": 0.7, "kinetic_energy_and_motion": "Ba 58%, O 38%"}, {"frequency_cm-1": 84, "symmetry": "B2", "allowed_in": "Raman and infrared", "gruneisen_parameter": 2.1, "slope_cm-1_per_GPa": 2.2, "kinetic_energy_and_motion": "Ba 62%, O 22%, Ru 17%"}, {"frequency_cm-1": 86, "symmetry": "B3", "allowed_in": "Raman and infrared", "gruneisen_parameter": 2.5, "slope_cm-1_per_GPa": 2.7, "kinetic_energy_and_motion": "Ba 84%"}, {"frequency_cm-1": 92, "symmetry": "B2", "allowed_in": "Raman and infrared", "gruneisen_parameter": 2.9, "slope_cm-1_per_GPa": 3.3, "kinetic_energy_and_motion": "Ba 79%, O 17%"}, {"frequency_cm-1": 92, "symmetry": "B1", "allowed_in": "Raman and infrared", "gruneisen_parameter": 3.5, "slope_cm-1_per_GPa": 4.0, "kinetic_energy_and_motion": "Ba 84%"}, {"frequency_cm-1": 92, "symmetry": "A", "allowed_in": "Raman", "gruneisen_parameter": 3.5, "slope_cm-1_per_GPa": 4.0, "kinetic_energy_and_motion": "Ba 87%"}, {"frequency_cm-1": 94, "symmetry": "B3", "allowed_in": "Raman and infrared", "gruneisen_parameter": 3.1, "slope_cm-1_per_GPa": 3.6, "kinetic_energy_and_motion": "Ba 85%"}, {"frequency_cm-1": 95, "symmetry": "A", "allowed_in": "Raman", "gruneisen_parameter": 3.2, "slope_cm-1_per_GPa": 3.7, "kinetic_energy_and_motion": "Ba 93%"}, {"frequency_cm-1": 96, "symmetry": "B1", "allowed_in": "Raman and infrared", "gruneisen_parameter": 4.3, "slope_cm-1_per_GPa": 5.1, "kinetic_energy_and_motion": "Ba 58%, O 33%"}, {"frequency_cm-1": 98, "symmetry": "B2", "allowed_in": "Raman and infrared", "gruneisen_parameter": 1.9, "slope_cm-1_per_GPa": 2.3, "kinetic_energy_and_motion": "Ba 87%"}, {"frequency_cm-1": 100, "symmetry": "B3", "allowed_in": "Raman and infrared", "gruneisen_parameter": 4.4, "slope_cm-1_per_GPa": 5.3, "kinetic_energy_and_motion": "O 53%, Ba 25%, Ru 22%; turns Ru₂O₉ groups"}, {"frequency_cm-1": 101, "symmetry": "B2", "allowed_in": "Raman and infrared", "gruneisen_parameter": 3.8, "slope_cm-1_per_GPa": 4.7, "kinetic_energy_and_motion": "Ba 45%, O 40%, Ru 15%"}, {"frequency_cm-1": 104, "symmetry": "A", "allowed_in": "Raman", "gruneisen_parameter": 2.5, "slope_cm-1_per_GPa": 3.2, "kinetic_energy_and_motion": "Ba 59%, O 31%"}, {"frequency_cm-1": 105, "symmetry": "B1", "allowed_in": "Raman and infrared", "gruneisen_parameter": 1.9, "slope_cm-1_per_GPa": 2.4, "kinetic_energy_and_motion": "Ba 85%"}, {"frequency_cm-1": 106, "symmetry": "A", "allowed_in": "Raman", "gruneisen_parameter": 2.6, "slope_cm-1_per_GPa": 3.4, "kinetic_energy_and_motion": "Ba 77%"}, {"frequency_cm-1": 107, "symmetry": "B3", "allowed_in": "Raman and infrared", "gruneisen_parameter": 1.9, "slope_cm-1_per_GPa": 2.5, "kinetic_energy_and_motion": "Ba 89%"}, {"frequency_cm-1": 109, "symmetry": "B2", "allowed_in": "Raman and infrared", "gruneisen_parameter": 3.1, "slope_cm-1_per_GPa": 4.2, "kinetic_energy_and_motion": "Ba 71%, O 19%"}, {"frequency_cm-1": 115, "symmetry": "A", "allowed_in": "Raman", "gruneisen_parameter": 3.5, "slope_cm-1_per_GPa": 4.9, "kinetic_energy_and_motion": "Ba 46%, O 27%, Ru 26%"}, {"frequency_cm-1": 116, "symmetry": "B1", "allowed_in": "Raman and infrared", "gruneisen_parameter": 3.0, "slope_cm-1_per_GPa": 4.2, "kinetic_energy_and_motion": "Ba 58%, O 21%, Ru 20%"}, {"frequency_cm-1": 116, "symmetry": "B3", "allowed_in": "Raman and infrared", "gruneisen_parameter": 3.0, "slope_cm-1_per_GPa": 4.3, "kinetic_energy_and_motion": "Ba 63%, O 21%, Ru 17%"}, {"frequency_cm-1": 120, "symmetry": "B3", "allowed_in": "Raman and infrared", "gruneisen_parameter": 1.2, "slope_cm-1_per_GPa": 1.8, "kinetic_energy_and_motion": "Ba 73%"}, {"frequency_cm-1": 121, "symmetry": "B1", "allowed_in": "Raman and infrared", "gruneisen_parameter": 1.7, "slope_cm-1_per_GPa": 2.5, "kinetic_energy_and_motion": "Ba 67%, O 24%"}, {"frequency_cm-1": 122, "symmetry": "B2", "allowed_in": "Raman and infrared", "gruneisen_parameter": 1.7, "slope_cm-1_per_GPa": 2.6, "kinetic_energy_and_motion": "Ba 78%"}, {"frequency_cm-1": 127, "symmetry": "B2", "allowed_in": "Raman and infrared", "gruneisen_parameter": 0.7, "slope_cm-1_per_GPa": 1.2, "kinetic_energy_and_motion": "Ba 83%"}, {"frequency_cm-1": 129, "symmetry": "A", "allowed_in": "Raman", "gruneisen_parameter": 1.0, "slope_cm-1_per_GPa": 1.6, "kinetic_energy_and_motion": "Ba 84%"}, {"frequency_cm-1": 130, "symmetry": "B3", "allowed_in": "Raman and infrared", "gruneisen_parameter": 0.8, "slope_cm-1_per_GPa": 1.3, "kinetic_energy_and_motion": "Ba 91%"}, {"frequency_cm-1": 133, "symmetry": "A", "allowed_in": "Raman", "gruneisen_parameter": 0.9, "slope_cm-1_per_GPa": 1.4, "kinetic_energy_and_motion": "Ba 94%"}, {"frequency_cm-1": 148, "symmetry": "B2", "allowed_in": "Raman and infrared", "gruneisen_parameter": 0.0, "slope_cm-1_per_GPa": 0.0, "kinetic_energy_and_motion": "O 82%"}, {"frequency_cm-1": 152, "symmetry": "B1", "allowed_in": "Raman and infrared", "gruneisen_parameter": -0.2, "slope_cm-1_per_GPa": -0.3, "kinetic_energy_and_motion": "O 72%, Ba 19%"}, {"frequency_cm-1": 152, "symmetry": "A", "allowed_in": "Raman", "gruneisen_parameter": 2.0, "slope_cm-1_per_GPa": 3.8, "kinetic_energy_and_motion": "O 92%; bends Ru₂O₉ groups"}, {"frequency_cm-1": 155, "symmetry": "B2", "allowed_in": "Raman and infrared", "gruneisen_parameter": 1.2, "slope_cm-1_per_GPa": 2.2, "kinetic_energy_and_motion": "O 94%; bends Ru₂O₉ groups"}, {"frequency_cm-1": 155, "symmetry": "B3", "allowed_in": "Raman and infrared", "gruneisen_parameter": 1.4, "slope_cm-1_per_GPa": 2.6, "kinetic_energy_and_motion": "Ru 61%, O 20%, Ba 18%; shifts Ru₂O₉ groups"}, {"frequency_cm-1": 161, "symmetry": "B1", "allowed_in": "Raman and infrared", "gruneisen_parameter": 1.9, "slope_cm-1_per_GPa": 3.8, "kinetic_energy_and_motion": "Ba 55%, O 27%, Ru 18%"}, {"frequency_cm-1": 186, "symmetry": "B3", "allowed_in": "Raman and infrared", "gruneisen_parameter": 1.23, "slope_cm-1_per_GPa": 2.8, "kinetic_energy_and_motion": "O 90%; bends Ru₂O₉ groups"}, {"frequency_cm-1": 187, "symmetry": "A", "allowed_in": "Raman", "gruneisen_parameter": 0.94, "slope_cm-1_per_GPa": 2.1, "kinetic_energy_and_motion": "O 90%; bends Ru₂O₉ groups"}, {"frequency_cm-1": 191, "symmetry": "B1", "allowed_in": "Raman and infrared", "gruneisen_parameter": 1.21, "slope_cm-1_per_GPa": 2.8, "kinetic_energy_and_motion": "O 84%; bends Ru₂O₉ groups"}, {"frequency_cm-1": 197, "symmetry": "B2", "allowed_in": "Raman and infrared", "gruneisen_parameter": 1.21, "slope_cm-1_per_GPa": 2.9, "kinetic_energy_and_motion": "O 93%; bends Ru₂O₉ groups"}, {"frequency_cm-1": 209, "symmetry": "A", "allowed_in": "Raman", "gruneisen_parameter": 0.34, "slope_cm-1_per_GPa": 0.9, "kinetic_energy_and_motion": "O 78%, Ru 21%"}, {"frequency_cm-1": 209, "symmetry": "B3", "allowed_in": "Raman and infrared", "gruneisen_parameter": 0.04, "slope_cm-1_per_GPa": 0.1, "kinetic_energy_and_motion": "O 93%"}, {"frequency_cm-1": 225, "symmetry": "B3", "allowed_in": "Raman and infrared", "gruneisen_parameter": 0.95, "slope_cm-1_per_GPa": 2.6, "kinetic_energy_and_motion": "O 96%; bends Ru₂O₉ groups"}, {"frequency_cm-1": 225, "symmetry": "B1", "allowed_in": "Raman and infrared", "gruneisen_parameter": 0.95, "slope_cm-1_per_GPa": 2.6, "kinetic_energy_and_motion": "O 96%; bends Ru₂O₉ groups"}, {"frequency_cm-1": 228, "symmetry": "A", "allowed_in": "Raman", "gruneisen_parameter": 0.01, "slope_cm-1_per_GPa": 0.0, "kinetic_energy_and_motion": "Ru 66%, O 34%; bends Ru₂O₉ groups"}, {"frequency_cm-1": 230, "symmetry": "B2", "allowed_in": "Raman and infrared", "gruneisen_parameter": 0.45, "slope_cm-1_per_GPa": 1.3, "kinetic_energy_and_motion": "Ru 61%, O 23%, Ba 16%; bends Ru₂O₉ groups"}, {"frequency_cm-1": 256, "symmetry": "A", "allowed_in": "Raman", "gruneisen_parameter": 0.76, "slope_cm-1_per_GPa": 2.4, "kinetic_energy_and_motion": "O 62%, Ru 37%; bends Ru₂O₉ groups"}, {"frequency_cm-1": 256, "symmetry": "B2", "allowed_in": "Raman and infrared", "gruneisen_parameter": 0.82, "slope_cm-1_per_GPa": 2.6, "kinetic_energy_and_motion": "O 59%, Ru 38%; bends Ru₂O₉ groups"}, {"frequency_cm-1": 258, "symmetry": "B1", "allowed_in": "Raman and infrared", "gruneisen_parameter": 0.81, "slope_cm-1_per_GPa": 2.5, "kinetic_energy_and_motion": "O 62%, Ru 38%; bends Ru₂O₉ groups"}, {"frequency_cm-1": 259, "symmetry": "B3", "allowed_in": "Raman and infrared", "gruneisen_parameter": 0.83, "slope_cm-1_per_GPa": 2.6, "kinetic_energy_and_motion": "O 60%, Ru 38%; bends Ru₂O₉ groups"}, {"frequency_cm-1": 307, "symmetry": "B3", "allowed_in": "Raman and infrared", "gruneisen_parameter": 0.74, "slope_cm-1_per_GPa": 2.8, "kinetic_energy_and_motion": "O 92%; bends Ru₂O₉ groups"}, {"frequency_cm-1": 308, "symmetry": "B2", "allowed_in": "Raman and infrared", "gruneisen_parameter": 0.67, "slope_cm-1_per_GPa": 2.5, "kinetic_energy_and_motion": "O 88%; bends Ru₂O₉ groups"}, {"frequency_cm-1": 308, "symmetry": "B1", "allowed_in": "Raman and infrared", "gruneisen_parameter": 0.72, "slope_cm-1_per_GPa": 2.7, "kinetic_energy_and_motion": "O 94%; bends Ru₂O₉ groups"}, {"frequency_cm-1": 311, "symmetry": "A", "allowed_in": "Raman", "gruneisen_parameter": 0.67, "slope_cm-1_per_GPa": 2.5, "kinetic_energy_and_motion": "O 94%; bends Ru₂O₉ groups"}, {"frequency_cm-1": 315, "symmetry": "B1", "allowed_in": "Raman and infrared", "gruneisen_parameter": 0.62, "slope_cm-1_per_GPa": 2.4, "kinetic_energy_and_motion": "O 93%; bends Ru₂O₉ groups"}, {"frequency_cm-1": 316, "symmetry": "B2", "allowed_in": "Raman and infrared", "gruneisen_parameter": 0.59, "slope_cm-1_per_GPa": 2.3, "kinetic_energy_and_motion": "O 92%; bends Ru₂O₉ groups"}, {"frequency_cm-1": 317, "symmetry": "A", "allowed_in": "Raman", "gruneisen_parameter": 0.57, "slope_cm-1_per_GPa": 2.2, "kinetic_energy_and_motion": "O 89%; bends Ru₂O₉ groups"}, {"frequency_cm-1": 318, "symmetry": "B3", "allowed_in": "Raman and infrared", "gruneisen_parameter": 0.56, "slope_cm-1_per_GPa": 2.2, "kinetic_energy_and_motion": "O 95%; bends Ru₂O₉ groups"}, {"frequency_cm-1": 331, "symmetry": "B1", "allowed_in": "Raman and infrared", "gruneisen_parameter": 0.64, "slope_cm-1_per_GPa": 2.6, "kinetic_energy_and_motion": "O 74%, Ru 25%; bends Ru₂O₉ groups"}, {"frequency_cm-1": 364, "symmetry": "A", "allowed_in": "Raman", "gruneisen_parameter": 0.33, "slope_cm-1_per_GPa": 1.4, "kinetic_energy_and_motion": "O 86%; bends Ru₂O₉ groups"}, {"frequency_cm-1": 364, "symmetry": "B3", "allowed_in": "Raman and infrared", "gruneisen_parameter": 0.33, "slope_cm-1_per_GPa": 1.5, "kinetic_energy_and_motion": "O 86%; bends Ru₂O₉ groups"}, {"frequency_cm-1": 365, "symmetry": "B2", "allowed_in": "Raman and infrared", "gruneisen_parameter": 0.32, "slope_cm-1_per_GPa": 1.4, "kinetic_energy_and_motion": "O 86%; bends Ru₂O₉ groups"}, {"frequency_cm-1": 365, "symmetry": "B1", "allowed_in": "Raman and infrared", "gruneisen_parameter": 0.31, "slope_cm-1_per_GPa": 1.4, "kinetic_energy_and_motion": "O 85%; bends Ru₂O₉ groups"}, {"frequency_cm-1": 367, "symmetry": "B2", "allowed_in": "Raman and infrared", "gruneisen_parameter": 0.64, "slope_cm-1_per_GPa": 2.9, "kinetic_energy_and_motion": "O 92%; bends Ru₂O₉ groups"}, {"frequency_cm-1": 368, "symmetry": "A", "allowed_in": "Raman", "gruneisen_parameter": 0.64, "slope_cm-1_per_GPa": 2.9, "kinetic_energy_and_motion": "O 96%; bends Ru₂O₉ groups"}, {"frequency_cm-1": 371, "symmetry": "B3", "allowed_in": "Raman and infrared", "gruneisen_parameter": 0.55, "slope_cm-1_per_GPa": 2.5, "kinetic_energy_and_motion": "O 93%; bends Ru₂O₉ groups"}, {"frequency_cm-1": 378, "symmetry": "B1", "allowed_in": "Raman and infrared", "gruneisen_parameter": 1.34, "slope_cm-1_per_GPa": 6.2, "kinetic_energy_and_motion": "O 99%"}, {"frequency_cm-1": 421, "symmetry": "B3", "allowed_in": "Raman and infrared", "gruneisen_parameter": 0.91, "slope_cm-1_per_GPa": 4.7, "kinetic_energy_and_motion": "O 100%; stretches Ru–O antisymmetrically"}, {"frequency_cm-1": 422, "symmetry": "B1", "allowed_in": "Raman and infrared", "gruneisen_parameter": 0.91, "slope_cm-1_per_GPa": 4.7, "kinetic_energy_and_motion": "O 100%; stretches Ru–O antisymmetrically"}, {"frequency_cm-1": 426, "symmetry": "B2", "allowed_in": "Raman and infrared", "gruneisen_parameter": 0.88, "slope_cm-1_per_GPa": 4.6, "kinetic_energy_and_motion": "O 100%; stretches Ru–O antisymmetrically"}, {"frequency_cm-1": 426, "symmetry": "A", "allowed_in": "Raman", "gruneisen_parameter": 0.87, "slope_cm-1_per_GPa": 4.5, "kinetic_energy_and_motion": "O 100%; stretches Ru–O antisymmetrically"}, {"frequency_cm-1": 432, "symmetry": "B2", "allowed_in": "Raman and infrared", "gruneisen_parameter": 1.16, "slope_cm-1_per_GPa": 6.2, "kinetic_energy_and_motion": "O 93%"}, {"frequency_cm-1": 483, "symmetry": "B2", "allowed_in": "Raman and infrared", "gruneisen_parameter": 1.0, "slope_cm-1_per_GPa": 5.9, "kinetic_energy_and_motion": "O 89%; stretches Ru–O"}, {"frequency_cm-1": 483, "symmetry": "A", "allowed_in": "Raman", "gruneisen_parameter": 1.0, "slope_cm-1_per_GPa": 5.9, "kinetic_energy_and_motion": "O 89%; stretches Ru–O"}, {"frequency_cm-1": 485, "symmetry": "B1", "allowed_in": "Raman and infrared", "gruneisen_parameter": 0.98, "slope_cm-1_per_GPa": 5.8, "kinetic_energy_and_motion": "O 89%; stretches Ru–O"}, {"frequency_cm-1": 486, "symmetry": "B3", "allowed_in": "Raman and infrared", "gruneisen_parameter": 0.98, "slope_cm-1_per_GPa": 5.8, "kinetic_energy_and_motion": "O 89%; stretches Ru–O"}, {"frequency_cm-1": 533, "symmetry": "B1", "allowed_in": "Raman and infrared", "gruneisen_parameter": 0.74, "slope_cm-1_per_GPa": 4.8, "kinetic_energy_and_motion": "O 85%; stretches Ru–O"}, {"frequency_cm-1": 566, "symmetry": "B3", "allowed_in": "Raman and infrared", "gruneisen_parameter": 0.57, "slope_cm-1_per_GPa": 3.9, "kinetic_energy_and_motion": "O 88%; stretches Ru–O"}, {"frequency_cm-1": 567, "symmetry": "A", "allowed_in": "Raman", "gruneisen_parameter": 0.81, "slope_cm-1_per_GPa": 5.7, "kinetic_energy_and_motion": "O 89%; stretches Ru–O symmetrically"}, {"frequency_cm-1": 569, "symmetry": "B2", "allowed_in": "Raman and infrared", "gruneisen_parameter": 0.82, "slope_cm-1_per_GPa": 5.7, "kinetic_energy_and_motion": "O 90%; stretches Ru–O symmetrically"}, {"frequency_cm-1": 583, "symmetry": "B2", "allowed_in": "Raman and infrared", "gruneisen_parameter": 0.77, "slope_cm-1_per_GPa": 5.5, "kinetic_energy_and_motion": "O 90%; stretches Ru–O antisymmetrically"}, {"frequency_cm-1": 585, "symmetry": "B3", "allowed_in": "Raman and infrared", "gruneisen_parameter": 0.83, "slope_cm-1_per_GPa": 5.9, "kinetic_energy_and_motion": "O 90%; stretches Ru–O antisymmetrically"}, {"frequency_cm-1": 585, "symmetry": "A", "allowed_in": "Raman", "gruneisen_parameter": 0.8, "slope_cm-1_per_GPa": 5.7, "kinetic_energy_and_motion": "O 90%; stretches Ru–O antisymmetrically"}, {"frequency_cm-1": 587, "symmetry": "B1", "allowed_in": "Raman and infrared", "gruneisen_parameter": 0.8, "slope_cm-1_per_GPa": 5.8, "kinetic_energy_and_motion": "O 89%; stretches Ru–O antisymmetrically"}, {"frequency_cm-1": 595, "symmetry": "B1", "allowed_in": "Raman and infrared", "gruneisen_parameter": 0.77, "slope_cm-1_per_GPa": 5.6, "kinetic_energy_and_motion": "O 88%; stretches Ru–O antisymmetrically"}, {"frequency_cm-1": 597, "symmetry": "B3", "allowed_in": "Raman and infrared", "gruneisen_parameter": 0.78, "slope_cm-1_per_GPa": 5.7, "kinetic_energy_and_motion": "O 87%; stretches Ru–O antisymmetrically"}, {"frequency_cm-1": 597, "symmetry": "A", "allowed_in": "Raman", "gruneisen_parameter": 0.81, "slope_cm-1_per_GPa": 5.9, "kinetic_energy_and_motion": "O 86%; stretches Ru–O antisymmetrically"}, {"frequency_cm-1": 601, "symmetry": "B2", "allowed_in": "Raman and infrared", "gruneisen_parameter": 0.8, "slope_cm-1_per_GPa": 5.9, "kinetic_energy_and_motion": "O 86%; stretches Ru–O antisymmetrically"}, {"frequency_cm-1": 680, "symmetry": "B1", "allowed_in": "Raman and infrared", "gruneisen_parameter": 0.66, "slope_cm-1_per_GPa": 5.5, "kinetic_energy_and_motion": "O 97%; stretches Ru–O symmetrically"}, {"frequency_cm-1": 729, "symmetry": "B3", "allowed_in": "Raman and infrared", "gruneisen_parameter": 0.66, "slope_cm-1_per_GPa": 5.9, "kinetic_energy_and_motion": "O 92%; stretches Ru–O symmetrically"}, {"frequency_cm-1": 733, "symmetry": "A", "allowed_in": "Raman", "gruneisen_parameter": 0.62, "slope_cm-1_per_GPa": 5.5, "kinetic_energy_and_motion": "O 94%; stretches Ru–O symmetrically"}, {"frequency_cm-1": 734, "symmetry": "B2", "allowed_in": "Raman and infrared", "gruneisen_parameter": 0.61, "slope_cm-1_per_GPa": 5.5, "kinetic_energy_and_motion": "O 94%; stretches Ru–O symmetrically"}], "bulk_modulus_GPa": 82, "percent_change_of_axes_for_1_percent_of_volume": {"a": 0.41, "b": 0.46, "c": 0.14}}, "structure": {"cell": {"a": 5.976, "b": 10.368, "c": 17.887}, "sites": [["Ba", "4b", 0, 0.1651, 0.25], ["Ba", "8c", 0.0038, 0.4985, 0.1346], ["Ba", "8c", 0.0288, 0.1625, 0.4851], ["Ru", "8c", 0.0028, 0.168, 0.8262], ["O", "4a", 0.6194, 0, 0], ["O", "4b", 0, 0.6843, 0.25], ["O", "8c", 0.0171, 0.0131, 0.8817], ["O", "8c", 0.2216, 0.095, 0.748], ["O", "8c", 0.2242, 0.2465, 0.6156], ["O", "8c", 0.2386, 0.2429, 0.8817]], "relaxed_in": "r²SCAN", "starting_structure": "a guess, made by putting other elements into another crystal's structure, and relaxing or resizing it with learned potentials"}, "ground_state": {"method": "r²SCAN", "program": "dft", "energy_above_hull_meV_per_atom": 0, "magnetic_order": "antiferromagnetic"}, "notes_on_the_results": {"notes": ["In its harmonic spectrum, by frozen waves, a mode at Γ or on the zone's boundary is too soft, beside the calculation's noise, to be sure of its frequency or that it's real.", "The remaining notes are on the crystal's structure and ground state.", "The crystal's relaxation began in space group Cmc2_1 with 34 atoms in the primitive cell, and didn't keep that symmetry.", "Without a U, the gap in r²SCAN of a compound with moments on an open d shell can be several times too narrow.", "The ground state leaves out spin–orbit coupling, which is strong on Ru, and can change or remove the moments, and with them the order and any gap."]}, "run_times": {"this_property": ["r²SCAN relaxation in a fixed cell, 7 runs (68 atoms, 40 k-points, spin-polarised): from 2.7 min (2 steps) to 6.0 min (5 steps) on 16 vCPUs (AMD EPYC), summing to 30 min.", "r²SCAN finite-difference Γ-point phonons with their ground state, 3 runs (68 atoms, 24 k-points, spin-polarised): 83 min to 3.7 h each on 16 vCPUs, summing to 6.8 h.", "Together these used 116 vCPU-hours."]}}